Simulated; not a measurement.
{"formula": "Ti3Ni20B6", "space_group": "Fm-3m", "property": "electron–phonon coupling and superconductivity", "method": {"name": "Harmonic phonons and their coupling to the electrons by linear response in r²SCAN, without spin–orbit coupling, and then the isotropic Eliashberg equations, with an assumed μ* of 0.13, the conventional value (arXiv:cond-mat/9604124), which we take at the phonons' root mean square energy", "program": "dft", "known_error": "In our tests on 39 superconductors it gave 0.3 to 5.5 times the measured transition temperature, and typically 1.3 times, on 20 its λ was typically 1.5 times the value inferred from experiment, and a few metals that hardly superconduct, or don't, got transitions of up to 12 K."}, "notes": ["The mesh of phonons stands for a supercell 15 Å wide. The electrons' smearing of 0.4 eV, with which the phonons were calculated, can hide a weak charge-density wave. For the sums over the Fermi surface, the phonons and their coupling were interpolated onto a much denser mesh.", "A transition temperature of zero means that none was found down to 0.1 K."], "caution": "Some of these results are doubtful; see the notes after them.", "structure": {"cell": {"a": 10.429}, "sites": [["Ti", "4a", 0, 0, 0], ["Ti", "8c", 0.25, 0.25, 0.25], ["Ni", "32f", 0.3829, 0.3829, 0.3829], ["Ni", "48h", 0, 0.1709, 0.1709], ["B", "24e", 0.2681, 0, 0]], "relaxed_in": "r²SCAN", "starting_structure": "a calculated one from the Materials Project"}, "values": {"electron_phonon_coupling_lambda": 0.3, "lambda_by_the_element_that_moves": {"Ti": 0.03, "Ni": 0.22, "B": 0.05}, "three_lowest_branches_share_of_lambda_percent": 6, "most_strongly_coupled_share_of_the_zone_that_gives_half_of_lambda_percent": 48, "superconducting_temperature_K": 0.0, "superconducting_temperature_at_other_mu_star_K": {"0.10": 0.16, "0.16": 0}, "superconducting_temperature_anisotropic_K": 0.0, "sommerfeld_coefficient_with_phonon_enhancement_mJ_per_K2_per_mol_of_formula_units": 71, "states_of_both_spins_at_fermi_level_per_eV_per_atom": 0.8, "plasma_energy_eV": 2.6, "root_mean_square_fermi_speed_1e6_m_per_s": 0.18, "coupling_weighted_logarithmic_mean_phonon_energy_meV": 27, "coupling_weighted_root_mean_square_phonon_energy_meV": 35, "lambda_times_mean_square_phonon_energy_meV2": 380, "phonon_energy_below_which_half_of_lambda_lies_meV": 25, "highest_phonon_energy_meV": 71}, "ground_state": {"method": "r²SCAN", "program": "dft", "energy_above_hull_meV_per_atom": 0, "magnetic_order": "none"}, "notes_on_the_results": {"notes": ["The density of states is averaged over much less than 0.1 eV, and a mean over that range differs from it.", "With an eighth of the points on the mesh for the Fermi surface, λ comes out within 1%. The density of states on the mesh for the Fermi surface is 3% below the converged one, so λ is probably about as much too low. The figure that is given for the states at the Fermi level is the converged one, and not the mesh's. The phonons' own mesh wasn't refined.", "The Fermi level lies on a narrow peak, where the density of states is 32% above its mean over about 0.2 eV either way. The smeared phonons don't feel that peak, and scattering would wash it out, so λ may be too high."]}, "run_times": {"this_property": ["r²SCAN single point (29 atoms, 3×3×3 k-mesh): 8 s on 4 vCPUs (AMD EPYC).", "r²SCAN single point (29 atoms, 7×7×7 k-mesh): 12 s on 16 vCPUs (AMD EPYC).", "r²SCAN relaxation (29 atoms, 5×5×5 k-mesh, 2 steps): 9 s on 16 vCPUs (AMD EPYC).", "r²SCAN DFPT electron–phonon coupling with its ground state, Boltzmann resistivity and Eliashberg equations (29 atoms, 4×4×4 k-mesh, 2×2×2 q-mesh, 12×12×12 fine k- and q-mesh): 28 min on 60 vCPUs (Intel Xeon).", "Together these used 28 vCPU-hours."]}}